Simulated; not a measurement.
{"formula": "Mg4Au3Ga", "space_group": "P4/mmm", "property": "Bader charges", "method": {"name": "r²SCAN, with Bader's analysis of the density", "program": "our DFT code", "known_error": "In our tests on over 100 crystals, our DFT code's and VASP's mean charges of an element differed by 0.01 e in the median, and by about 0.3 e at most, in perchlorates, where our DFT code's match a calculation with all the electrons."}, "notes": ["Sites are numbered by element in the order of the structure's list, and are given only where an element's atoms differ by 0.05 e or more.", "A Bader charge is not an oxidation state: in a salt it's usually smaller, and in an alloy it also counts how the atoms share the space.", "Our own script averages the atoms' charges, and gives any maximum of the density on a bond between two like atoms of a non-metal or metalloid to those atoms.", "Electrons between the atoms, as in an electride, count as an atom's unless the density has a maximum there.", "The values leave out spin–orbit coupling."], "structure": {"cell": {"a": 3.296, "c": 13.082}, "sites": [["Mg", "2g", 0, 0, 0.1232], ["Mg", "2g", 0, 0, 0.3674], ["Au", "1c", 0.5, 0.5, 0], ["Au", "2h", 0.5, 0.5, 0.2484], ["Ga", "1d", 0.5, 0.5, 0.5]], "relaxed_in": "r²SCAN", "starting_structure": "a calculated one from the Alexandria database"}, "values": {"mean_charges_e": {"Mg": 1.61, "Au": -1.71, "Ga": -1.29}, "charges_of_unlike_sites_e": {"Au1": -1.64, "Au2": -1.75}, "mean_basin_volumes_Å3": {"Mg": 5.9, "Au": 30.0, "Ga": 28.7}}, "ground_state": {"method": "r²SCAN", "program": "our DFT code", "energy_above_hull_meV_per_atom": 24, "magnetic_order": "none"}, "run_times": {"this_property": ["Our DFT code, r²SCAN single point with Bader charges (8 atoms, 676 k-points): 18 s on 4 vCPUs (AMD EPYC)."]}}